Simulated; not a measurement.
{"formula": "NpHO", "space_group": "R-3m", "property": "band gap", "method": {"name": "HSE06, without phonons or spin–orbit coupling", "program": "dft", "known_error": "We have no test on such magnets, and in our tests on four magnetic dioxides of actinides HSE06 missed the measured gap by 0.3 eV on average."}, "notes": ["Whether the gap is direct is judged in the zone of the magnetic cell, which is twice as large as the crystal's primitive cell and folds its bands.", "Spin–orbit coupling, which is left out, splits a partly filled f shell, and may change this gap markedly.", "The remaining notes are on the crystal's structure and ground state.", "A partly filled 5f shell has several states in r²SCAN, and a calculation can end in one that is up to 0.1 eV per atom above the lowest, with another gap and another ranking of the magnetic orders.", "The ground state's moments on neptunium are the spins alone, without the orbital moments that spin–orbit coupling brings. The real moments on neptunium, and their order, may be quite different, or they may vanish.", "r²SCAN puts the filled 5f levels of neptunium too high and the empty ones too low, so the real gap may be much wider than r²SCAN's.", "r²SCAN can choose the wrong magnetic order, or give one to a crystal that really has none."], "caution": "The crystal's structure or ground state is in some doubt; see the notes after the results.", "structure": {"cell": {"a": 3.898, "c": 19.152}, "sites": [["Np", "6c", 0, 0, 0.2458], ["O", "6c", 0, 0, 0.1207], ["H", "6c", 0, 0, 0.3697]], "relaxed_in": "r²SCAN", "starting_structure": "a calculated one, made by putting other elements into a structure from the Materials Project or the Crystallography Open Database and relaxing it with the learned potential PET-OMat"}, "values": {"band_gap_eV": 1.86, "gap_type": "indirect", "least_direct_gap_eV": 1.92, "band_gap_with_spin_orbit_eV": null}, "ground_state": {"method": "r²SCAN", "program": "dft", "energy_above_hull_meV_per_atom": 0, "band_gap_eV": 0.91, "band_gap_with_spin_orbit_eV": 0.73, "magnetic_order": "antiferromagnetic"}, "notes_on_the_results": {"notes": ["HSE06 with spin–orbit coupling isn't set up here for magnets. The change that the coupling makes in r²SCAN would leave a gap of 1.69 eV, but what it does to this partly filled shell there needn't hold in HSE06.", "The remaining notes are on the crystal's structure and ground state.", "In its magnetic order, a distortion strains the crystal by up to 0.6% and shifts atoms by up to 0.05 Å, which is averaged out in the structure that is given."]}, "run_times": {"this_property": ["HSE06 single point with band energies, 2 runs (12 atoms, 48 k-points, bands at 7 k-points, spin-polarised): 2.8 to 5.2 min each on 16 vCPUs (AMD EPYC).", "PBEsol+U single point, 2 runs (12 atoms, 18 k-points, spin-polarised): 7 to 9 s each on 4 vCPUs (Intel Xeon).", "PBEsol+U search for the lowest filling of the orbitals (12 atoms, 18 k-points, spin-polarised, light settings): 12 s on 4 vCPUs (Intel Xeon).", "Together these used 2.2 vCPU-hours."]}}